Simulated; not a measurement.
{"step": "Ga–H → bare Ga + H in a nearby bond, in a cell of charge +1", "site": "a dangling bond on Ga, backed by two As and one O", "place": "0.5 Å into the In₀.₅Ga₀.₅As from interface 2, the lower cation-terminated (001) face of In₀.₅Ga₀.₅As under Al₂O₃", "stack": "Al₂O₃ on cation-terminated In₀.₅Ga₀.₅As(001)", "series": ["H that leaves one passivated site, to end in a nearby bond (at H122, a dangling bond on Ga, backed by two As and one O) in a stack of Al₂O₃ on cation-terminated In₀.₅Ga₀.₅As(001), by the charge", "the step X–H → bare X + H in a nearby bond, in a cell of charge +1 (X is the site's own atom), at the dangling bonds in a stack of Al₂O₃ on cation-terminated In₀.₅Ga₀.₅As(001)"], "model": "The clean cell has 262 atoms and is 11.8 × 11.7 Å in the plane. It repeats 19 Å of In₀.₅Ga₀.₅As and 13 Å of amorphous Al₂O₃, with no vacuum. The cell is a periodic stack of 19 Å of In₀.₅Ga₀.₅As(001), at its own r²SCAN lattice in the plane, and 13 Å of amorphous Al₂O₃, of about 3.2 g/cm³. The alloy is ordered, with In and Ga in alternate planes that are normal to the interface. The channel's two faces have 19 In–O, 14 Ga–O and 2 Ga–H bonds. The film has just enough oxygen to close every shell. The learned potentials NEP89 and PET-MAD melted the film and cooled it over about 140 ps, with restraints that kept the faces' chosen bonds, the layers and a small dipole, and kept it from crystallising. It was chosen from several such quenches for a clean gap and a weak field in the channel, in r²SCAN. r²SCAN made and undid 12 defects in it, to let it settle, and relaxed its atoms and its period. A real interface has many local structures, and this is only one model. The disorder of so small a cell leaves a built-in field of about 0.5 V/nm in the film, in HSE06, which shifts its levels with depth.", "method": "Plane-wave PAW DFT in our DFT code, with waves that fade out about a cutoff of 510 eV and end at 561, the one k-point (¼, ¼, ¼) and 0.01 eV of Gaussian smearing. A model of springs sketched routes for this step, with its possible partners and the sides from which they meet. A learned potential followed those, and proposed 4 routes. The meta-GGA r²SCAN took a single point at each one's top, and relaxed the ends of each, with all atoms free in a fixed lattice. It ran a climbing-image nudged elastic band of five inner images on 3 of them, and the one with about the lowest top is given, with a preference for the named bonds and for low ends. The screened hybrid HSE06 then relaxed that route's ends and band again. The values in the double range-separated hybrid HISS are single points on HSE06's structures. A charge's periodic images are removed by this study's own solution of Komsa and Pasquarello's model for layered dielectrics. A band edge is the bulk's in the same functional, lined up by the potential in its layer. Every functional's start, top and end were solved with a search for lower electronic states. This is one step at one site of one model, and another mechanism can be lower. The energies have no vibrations, tunnelling or temperature.", "known_errors": "Against 10 measured activation energies of H₂'s reaction with dangling bonds and of the H's loss, with zero-point terms, HSE06 was 0.35 eV off on average (16% of their size). That missed our marks, but beat predicting no change between like cases. The others' mean misses were: HISS 0.36 eV (17%), r²SCAN 0.39 eV (18%). At the Si and Ge of a channel, its barriers counted from H₂ in the gas were on average 0.33 eV too low (21%), and its energies to free an H atom 0.48 eV too high (18%). Some of the measured barriers count from H₂ dissolved in the oxide, which could move that first error by 0.1 eV (6%) either way. Those are all in Si, SiGe, SiC or SiO₂, and no other material's, passivant's or step's energy was checked. This stack's HSE06 barrier for holes from In₀.₅Ga₀.₅As into amorphous Al₂O₃, as a mean over its interfaces, is 0.50 eV (19%) under one laboratory's measurement. This stack's HSE06 barrier for electrons from the valence edge of In₀.₅Ga₀.₅As into amorphous Al₂O₃, as a mean over its interfaces, is 0.08 eV (2%) under the median of 2 laboratories' measurements. In 162 cases drawn at random, a wider search from another seed found a top over 0.1 eV lower in r²SCAN for 11, by up to 1.05 eV (65% of its barrier). In 124 cases, VASP's r²SCAN barrier on the same structures differed by 0.01 eV on average (0.9%).", "notes": ["In HSE06 and r²SCAN H263 ends on As10 alone, and not midway in a bond.", "In HSE06 the program warned that an end may lie above its minimum, which would make the barrier from it too low.", "In HSE06 the path dips at least 0.06 eV under its start on that side of the top, so the barrier from that dip is higher.", "In r²SCAN another route's end, with the products placed otherwise, lies 0.41 eV under this one's, so the barrier from there is that much higher.", "In HSE06, HISS and r²SCAN the start has a hole in the stack's own bands, or on atoms further from the site. Its energy then may depend on this thin cell, so no barrier or reaction energy uses it."], "conventions": "The reaction energy is the end's less the start's. Each is this route's own local minimum, with the reactants or the products side by side, and their lowest form can lie well under it. Atoms keep their numbers in the clean stack, but for added ones and the site's own H, which follow those, and z runs across the layers. Each near atom is given in one periodic image, so a bond may cross the cell's edge. An IAO charge is an atom's charge in our DFT code's intrinsic atomic orbitals. This thin cell's gap is wider than the bulk's, so it can hold a carrier on atoms that it would leave in a thick layer.", "bonds_in_HSE06": {"broken": ["Ga2–H263", "As10–In21"], "formed": ["As10–H263"]}, "reverse_barrier_eV": {"HSE06": 0.22, "HISS": 0.31, "r²SCAN": 0.22}, "eV over the neutral passivated site alone and a hole at the valence edge of In₀.₅Ga₀.₅As": {"top": {"HSE06": 1.05, "HISS": 1.1, "r²SCAN": 1.26}, "end": {"HSE06": 0.83, "HISS": 0.79, "r²SCAN": 1.04}}, "paths": {"HSE06": {"distance_along_it_angstrom": [0.0, 1.09, 2.18, 3.3, 4.46, 5.58, 7.14], "uncorrected_energy_eV": [0.0, -0.03, -0.06, 0.11, 0.58, 0.35, 0.35], "lengths_angstrom": {"Ga2–H263": [1.56, 1.55, 1.57, 2.18, 2.71, 2.94, 2.81], "As10–In21": [2.63, 2.61, 2.61, 2.61, 2.97, 3.6, 3.59], "As10–H263": [3.12, 2.84, 2.27, 1.54, 1.52, 1.53, 1.54], "In21–H263": [4.44, 4.25, 3.98, 3.14, 2.4, 2.33, 2.27]}}, "r²SCAN": {"distance_along_it_angstrom": [0.0, 1.24, 2.1, 3.2, 4.31, 5.37, 6.56], "uncorrected_energy_eV": [0.0, 0.13, 0.19, 0.33, 0.77, 0.61, 0.54], "lengths_angstrom": {"Ga2–H263": [1.56, 1.55, 1.59, 2.21, 2.76, 2.92, 2.82], "As10–In21": [2.64, 2.61, 2.61, 2.62, 3.04, 3.61, 3.58], "As10–H263": [3.12, 2.78, 2.14, 1.54, 1.52, 1.53, 1.54], "In21–H263": [4.43, 4.24, 3.87, 3.07, 2.35, 2.33, 2.24]}}}, "hydrogen's_vibrations_in_r²SCAN": {"moving_atoms_with_all_others_held": ["H263"], "harmonic_modes_per_cm": {"start": [525, 713, 1881], "top": [451, 628, 2081], "end": [488, 640, 1968]}, "note": "The top's unstable mode needs atoms that are held here, so it isn't among these, and the top's zero-point term keeps a mode too many.", "zero_point_energy_to_add_eV": {"barrier": {"H": 0.002, "D": 0.002}, "reverse_barrier": {"H": 0.004, "D": 0.003}, "reaction_energy": {"H": -0.001, "D": -0.001}}}, "rates": {"about": "Estimates as (kT/h) exp(−barrier/kT), with any zero-point term above, and with no entropy or tunnelling. They are for atoms that already lie as at that end, so the supply of a reactant isn't in them. A barrier under 0.15 eV has none, nor has a path with no top between its ends, or an end that is held or that lies over a dip. The isotope ratio is from the harmonic partition functions of the modes above. An error of 0.1 eV is a factor of 18 at 125 °C, and of 6 at 400 °C.", "reverse at 125 °C": {"log10_per_second": {"HSE06": 10.1, "HISS": 8.9, "r²SCAN": 10.1}, "spread_in_decades": 1.2, "rate_over_that_with_D_for_every_moving_H": 1.0}, "reverse at 400 °C": {"log10_per_second": {"HSE06": 11.5, "HISS": 10.8, "r²SCAN": 11.5}, "spread_in_decades": 0.7, "rate_over_that_with_D_for_every_moving_H": 1.0}}, "electrons_in_HSE06": {"gap of In₀.₅Ga₀.₅As, eV": 0.52, "start": {"iao_charges": {"H263": -0.14, "Ga2": 0.49, "As10": -0.2, "In21": 0.26}, "hirshfeld_spins": {"As44": 0.03, "As46": 0.03, "As42": 0.03, "As43": 0.03}}, "top": {"iao_charges": {"H263": 0.02, "Ga2": 0.53, "As10": -0.06, "In21": 0.24}, "hirshfeld_spins": {"Ga2": 0.31, "In21": 0.13, "As9": 0.08, "As10": 0.05}, "localised orbitals over the valence edge of In₀.₅Ga₀.₅As": [{"eV": 0.31, "spin": "up", "filling": 1.0, "largest_shares": {"Ga2": 0.25, "In21": 0.11, "As10": 0.08, "As9": 0.08}}, {"eV": 1.11, "spin": "down", "filling": 0.0, "largest_shares": {"Ga2": 0.15, "In21": 0.07, "In7": 0.05, "As10": 0.05}}]}, "end": {"iao_charges": {"H263": -0.03, "Ga2": 0.59, "As10": -0.03, "In21": 0.36}, "hirshfeld_spins": {"In7": 0.33, "As15": 0.13, "O117": 0.08, "As10": 0.06}, "localised orbitals over the valence edge of In₀.₅Ga₀.₅As": [{"eV": 0.22, "spin": "up", "filling": 1.0, "largest_shares": {"In7": 0.28, "As15": 0.13, "O117": 0.07, "As10": 0.07}}, {"eV": 1.05, "spin": "down", "filling": 0.0, "largest_shares": {"In7": 0.23, "As15": 0.1, "O117": 0.06, "As10": 0.04}}]}}, "ends_in_HSE06": {"start": [{"atom": "H263", "bonds_angstrom": {"Ga2": 1.564}}, {"atom": "Ga2", "bonds_angstrom": {"H263": 1.564, "O118": 1.854, "As9": 2.488, "As10": 2.596}, "bond_angles_degrees": [94.1, 97.4, 107.6, 113.1, 120.4, 124.3]}, {"atom": "As10", "bonds_angstrom": {"Ga20": 2.496, "Ga2": 2.596, "In21": 2.635, "In7": 2.749}, "bond_angles_degrees": [93.0, 102.1, 106.6, 112.4, 115.1, 125.6]}, {"atom": "In21", "bonds_angstrom": {"As10": 2.635, "As26": 2.641, "As29": 2.648, "As13": 2.66}, "bond_angles_degrees": [102.7, 103.8, 110.5, 111.6, 112.6, 115.3]}], "end": [{"atom": "H263", "bonds_angstrom": {"As10": 1.539}}, {"atom": "Ga2", "bonds_angstrom": {"O118": 1.791, "As9": 2.41, "As10": 2.444}, "bond_angles_degrees": [110.1, 121.8, 126.0]}, {"atom": "As10", "bonds_angstrom": {"H263": 1.539, "Ga2": 2.444, "Ga20": 2.534, "In7": 3.017}, "bond_angles_degrees": [86.5, 94.5, 95.2, 97.8, 131.2, 133.0]}, {"atom": "In21", "bonds_angstrom": {"As29": 2.567, "As13": 2.586, "As26": 2.618}, "bond_angles_degrees": [111.2, 117.2, 120.7]}]}, "near_atoms_in_HSE06_angstrom": {"start": {"H263": [-0.59, -0.5, -2.37], "As10": [0.08, 1.56, -0.13], "In21": [1.63, 0.09, 1.43], "Ga2": [-1.66, 0.13, -1.42], "As9": [-2.63, -1.51, 0.18], "As26": [0.16, -1.37, 3.07], "Ga20": [-1.2, 2.91, 1.53], "Ga18": [-1.29, -2.83, 1.75], "As13": [3.34, -1.37, 0.01], "In7": [2.2, 2.46, -1.63], "In5": [1.83, -3.12, -1.19], "O118": [-3.25, 0.88, -1.99], "O121": [-3.0, -1.62, -3.14], "In17": [-4.26, 0.05, 1.47], "O262": [0.19, -1.64, -4.59], "As29": [3.22, 1.46, 3.05], "O127": [1.45, 3.35, -3.31], "Al258": [-1.64, -1.79, -4.31], "O153": [1.54, 0.87, -4.59], "O125": [1.79, -3.46, -3.23], "As11": [-2.76, 4.3, 0.18], "O249": [-1.62, 0.07, -4.86], "O236": [-1.0, -3.59, -3.92], "Al197": [-4.09, -0.22, -3.05], "Al142": [0.13, -0.08, -5.33], "In1": [-3.83, -3.06, -1.59], "In37": [1.74, -2.92, 4.49], "Ga22": [4.72, -2.81, 1.57], "In3": [-4.74, 3.44, -1.38], "Ga38": [4.62, 0.06, 4.54]}, "top, those over 0.1 Å from the start": {"H263": [0.0, 0.0, 0.0], "As10": [0.0, 1.48, -0.36], "In21": [1.81, 0.14, 1.57], "Ga2": [-2.09, 0.16, -1.73], "As9": [-2.7, -1.54, 0.09], "Ga20": [-1.29, 2.78, 1.57], "In7": [2.31, 2.4, -1.67], "O118": [-3.67, 1.08, -2.1], "O121": [-2.86, -1.24, -3.07], "In17": [-4.31, -0.04, 1.49], "O262": [0.2, -1.55, -4.54], "As29": [3.3, 1.49, 3.19], "Al258": [-1.63, -1.68, -4.34], "As11": [-2.76, 4.2, 0.14], "O249": [-1.56, 0.15, -4.88], "O236": [-1.04, -3.48, -3.89], "Al197": [-4.32, -0.18, -3.17], "In1": [-4.04, -3.25, -1.41], "In3": [-4.7, 3.21, -1.44], "Ga38": [4.66, 0.0, 4.62]}, "end, those over 0.1 Å from the start": {"H263": [0.27, 0.56, 0.44], "As10": [-0.23, 1.81, -0.32], "In21": [2.01, -0.12, 1.71], "Ga2": [-2.15, 0.45, -0.98], "As9": [-2.78, -1.54, 0.23], "Ga20": [-1.43, 2.93, 1.61], "In7": [2.4, 2.34, -1.71], "O118": [-3.5, 0.98, -2.04], "O121": [-2.91, -1.56, -3.09], "In17": [-4.38, 0.06, 1.6], "As29": [3.28, 1.59, 3.15], "O153": [1.63, 0.82, -4.62], "As11": [-2.85, 4.36, 0.18]}}, "other_routes_in_r²SCAN": ["Its top lies 0.05 eV over the given one's.", "Its top lies 0.10 eV over the given one's."], "run_times": ["r²SCAN relaxation in our DFT code (262 atoms): 176 s on 16 vCPUs (AMD EPYC).", "r²SCAN single point with a search for lower states in our DFT code, 4 runs (262 atoms): 114 to 532 s each on 32 vCPUs (AMD EPYC, Intel Xeon).", "sketches of the reaction's routes from a model of springs: 3 s on 2 vCPUs (AMD EPYC).", "searches for saddles and their ends with a learned potential, and not DFT (262 atoms): 39 s on one shared H100.", "r²SCAN single point in our DFT code, 4 runs (262 atoms): 116 to 215 s each on 16 vCPUs (AMD EPYC, Intel Xeon).", "r²SCAN relaxation of a reaction's end in our DFT code, 8 runs (262 atoms): 228 to 588 s each on 16 vCPUs (AMD EPYC, Intel Xeon).", "r²SCAN elastic band in our DFT code, 3 runs (262 atoms): 2,107 to 7,218 s each on 32 vCPUs (Intel Xeon).", "HSE06 relaxation in our DFT code (262 atoms): 330 s on 32 vCPUs (AMD EPYC).", "HSE06 single point with a search for lower states in our DFT code (262 atoms): 55 s on one H200.", "HSE06 relaxation of a reaction's end in our DFT code, 2 runs (262 atoms): 26 to 39 s each on one H100.", "HSE06 elastic band in our DFT code (262 atoms): 496 s on one H100.", "HSE06 single point with a search for lower states in our DFT code, 3 runs (262 atoms): 61 to 81 s each on one H100.", "HISS single point with a search for lower states in our DFT code, 4 runs (262 atoms): 73 to 95 s each on one H100.", "r²SCAN displacements of hydrogen in our DFT code, 3 runs (262 atoms): 524 to 538 s each on 16 vCPUs (AMD EPYC)."]}